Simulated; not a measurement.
{"formula": "IrPS", "space_group": "P2_13", "property": "point defect", "of": {"defect": "P vacancy"}, "method": {"name": "DD-RSH-CAM supercell at one k-point, with the atoms held where r²SCAN left them after a search in PBEsol, and corrected for its size", "program": "VASP 6.6.1, with our DFT code for the band gap and the permittivities, and pydefect 0.10.1 for the correction"}, "notes": ["The remaining notes are on the crystal's structure and ground state.", "The gap in r²SCAN is typically 20 to 30% too narrow, by our tests."], "values": {"host_band_gap_eV": 2.52, "stable_charges": [1, 0, -1, -2], "transition_levels": [{"charges": "+1/0", "above_valence_band_eV": 1.09, "below_conduction_band_eV": 1.44}, {"charges": "0/-1", "above_valence_band_eV": 1.52, "below_conduction_band_eV": 1.0}, {"charges": "-1/-2", "above_valence_band_eV": 1.92, "below_conduction_band_eV": 0.61}]}, "structure": {"cell": {"a": 5.667}, "sites": [["Ir", "4a", 0.2562, 0.2562, 0.2562], ["P", "4a", 0.8616, 0.8616, 0.8616], ["S", "4a", 0.64, 0.64, 0.64]], "relaxed_in": "r²SCAN", "starting_structure": "a calculated one from the Materials Project"}, "ground_state": {"method": "r²SCAN", "program": "our DFT code", "energy_above_hull_meV_per_atom": 14, "magnetic_order": "none"}, "notes_on_the_results": {"notes": ["Charges from +3 to −3 were calculated, in a supercell of 48 atoms whose images lie 9.8 Å apart. There, at one mean-value k-point, away from Γ, VASP relaxed 20 defect structures with PBEsol, and then, with r²SCAN, the best at each charge that the defect held. A relaxation stops, often at its first step in the second functional, once it is predicted to gain under 4 meV more in the first or 8 meV in the second, and that gain is counted. One that runs out of steps may have up to 50 meV left. The size correction (after Kumagai and Oba) uses a static permittivity of 15.6.", "VASP then ran DD-RSH-CAM on seven of the defect's structures and on the perfect cell, with the atoms held. Those are the states that were stable in r²SCAN or might become so, and the hybrid hasn't tested any other charge. The valence-band top is the perfect cell's highest level, moved by r²SCAN's step from its k-point to the true top, and the gap of 2.5 eV is DD-RSH-CAM's by our DFT code. These values leave out spin–orbit coupling, which narrows the ground state's gap by 0.06 eV. DD-RSH-CAM's share of exact exchange falls from 100% at short range to 8% at long range, which is the inverse of the crystal's electronic permittivity, and is half way between at 0.3 Å. Where a band edge is made of d levels whose shell isn't full, DD-RSH-CAM's gap can be far too wide: by 1 to 3 eV in the monoxides from MnO to NiO (Liu et al., 2020, J. Phys.: Condens. Matter 32, 015502). In our tests it is 0.7 eV too wide in TiO₂, whose shell is empty, and in LiCoO₂, whose cobalt has no moment, it is 6.5 eV where HSE06 gives 4.2.", "As the Fermi level rises through the gap, the defect's charge goes from +1 to 0, then −1, then −2. (+1/0) lies 1.09 eV above the valence-band top and 1.44 eV below the conduction-band bottom. (0/−1) lies 1.52 eV above the valence-band top and 1.00 eV below the conduction-band bottom. (−1/−2) lies 1.92 eV above the valence-band top and 0.61 eV below the conduction-band bottom.", "Counting from the valence-band top, the study from r²SCAN's energies, in HSE06's gap of 2.7 eV, has (+1/0) at 1.17 eV; (0/−1) at 1.57 eV; (−1/−2) at 2.13 eV. That puts (+1/0) 1.54 eV, (0/−1) 1.14 eV and (−1/−2) 0.58 eV below HSE06's conduction-band bottom.", "At a charge of +1, its nearest S (at first 2.18 Å away) moves about 0.3 Å inwards, and its 3 nearest Ir (at first 2.34 Å away) move about 0.1 Å outwards. At a charge of 0, with one unpaired electron and 72% of the atoms' spin on three Ir and one S, its nearest S (at first 2.18 Å away) moves about 0.2 Å inwards, and its 3 nearest Ir (at first 2.34 Å away) move about 0.05 Å outwards. At a charge of −1, its nearest S (at first 2.18 Å away) moves about 0.15 Å inwards, and its 3 nearest Ir (at first 2.34 Å away) move about 0.05 Å outwards. At a charge of −2, with one unpaired electron and 77% of the atoms' spin on three Ir, its nearest S (at first 2.18 Å away) moves about 0.15 Å inwards, and its 3 nearest Ir (at first 2.34 Å away) move about 0.05 Å outwards.", "The remaining notes are on the crystal's structure and ground state.", "The crystal lies 14 meV per atom above another structure of this formula, one built by analogy with a form of IrSbS, in space group Pca2_1."], "on_the_method": {"known_error": "This sort of defect wasn't checked systematically, but donors' levels deeper than 0.1 eV were 0.4 eV from measured ones on average, and anion vacancies' 0.2 eV."}}, "run_times": {"this_property": ["Our DFT code, r²SCAN DFPT permittivity and Born charges with their ground state (12 atoms, 5×5×5 k-mesh, further k-points of its own for the field's response): 12 s on 16 vCPUs (AMD EPYC).", "Our DFT code, RPA@r²SCAN dielectric matrix at one q-point with its ground state (12 atoms, 4 k-points, 759 empty bands, 150 eV screening cutoff): 11 s on 16 vCPUs (Intel Xeon).", "Our DFT code, DD-RSH-CAM single point (12 atoms, 54 k-points): 27 s on 16 vCPUs (Intel Xeon).", "Our DFT code, DD-RSH-CAM's screened stand-in single point with band energies (12 atoms, 54 k-points, bands at 5 k-points): 51 s on 16 vCPUs (AMD EPYC).", "Our DFT code, r²SCAN single point (12 atoms, 54 k-points): 9 s on 4 vCPUs (Intel Xeon).", "Our DFT code, HSE06 single point with band energies (12 atoms, 54 k-points, bands at 5 k-points): 49 s on 16 vCPUs (AMD EPYC).", "Our DFT code, r²SCAN single point with band energies (12 atoms, 5×5×5 k-mesh, bands at 4 k-points): 8 s on 4 vCPUs (Intel Xeon).", "Our DFT code, r²SCAN DFPT Γ-point phonons, permittivity and Born charges with their ground state (12 atoms, 5×5×5 k-mesh, further k-points of its own for the field's response): 25 s on 16 vCPUs (AMD EPYC).", "pydefect, finite-size charge corrections, 30 runs: 2 to 3 s each on 4 vCPUs (AMD EPYC), summing to 69 s.", "Its runs, timed or not, include those on the perfect crystal, and the semilocal search for the defect's structures."]}}